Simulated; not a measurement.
{"formula": "BaCuScS3", "space_group": "Cmcm", "property": "refractive index and optical absorption", "method": {"name": "r²SCAN by independent particles, moved to HSE06's gap, without excitons, local fields, phonons or spin–orbit coupling", "program": "dft", "known_error": "In our tests on 54 crystals with direct gaps over 1.2 eV, it missed the refractive index measured below the gap by 3% on average, while Abbe numbers were about a quarter too high, and absorption near the edge was often only half the measured."}, "notes": ["The onsets share the error of HSE06's gap. In our tests on 80 compounds of Cu or Ag, HSE06 missed the measured gap by 0.35 eV on average, and was usually too narrow.", "Coordinates of k are in the reciprocal axes of the conventional cell.", "The remaining notes are on the crystal's structure and ground state.", "r²SCAN puts Cu's and Ag's filled d levels too high, so such a compound's gap is typically 0.6 to 1.1 eV too narrow, and can close."], "caution": "Some of these results are doubtful; see the notes after them.", "values": {"refractive_index_at_long_wavelengths": 2.54, "electronic_permittivity": 6.47, "refractive_index_at_589_nm": 2.77, "refractive_index_at_589_nm_by_polarisation": {"along a": 2.83, "along b": 2.65, "along c": 2.84}, "birefringence_at_long_wavelengths": 0.141, "birefringence_at_589_nm": 0.192, "abbe_number": null, "onset_of_direct_absorption_at_1_per_μm_eV": 2.46, "onset_above_band_gap_eV": 0.69, "onset_of_direct_absorption_at_10_per_μm_eV": 3.19, "direct_absorption_at_589_nm_per_μm": 0.14, "efficiency_of_an_ideal_solar_cell_0.5_μm_thick_by_direct_absorption_percent": 11.5}, "structure": {"cell": {"a": 3.894, "b": 13.443, "c": 9.805}, "sites": [["Ba", "4c", 0, 0.256, 0.25], ["Cu", "4c", 0, 0.5329, 0.25], ["Sc", "4a", 0, 0, 0], ["S", "4c", 0, 0.9375, 0.25], ["S", "8f", 0, 0.3732, 0.5544]], "relaxed_in": "r²SCAN", "starting_structure": "a calculated one from the Materials Project"}, "measured": ["The measured optical gap is 2.06 eV, at an unstated temperature, by diffuse reflectance, on a powder, taken here to be of the form with space group Cmcm (Azarapin et al., European Journal of Inorganic Chemistry, 2021).", "A measured optical gap includes the effect of vibrations, which usually narrow it, by as much as 1 eV in the widest gaps. The exciton's binding lowers it too, and only some calculations include that. It can lie above a calculated one where the gap is indirect or forbidden, or where it is read from a Tauc plot, which depends on the kind of transition that is assumed."], "ground_state": {"method": "r²SCAN", "program": "dft", "energy_above_hull_meV_per_atom": 0, "magnetic_order": "none"}, "notes_on_the_results": {"notes": ["Every transition is moved up by 0.76 eV, which makes the least direct gap 2.00 eV, as in HSE06. The band gap in HSE06 is 1.77 eV, and without phonons nothing is absorbed between the two.", "The transition across r²SCAN's least direct gap, at the zone-boundary point k = (0, 1, 0), is forbidden or nearly so: its Kane energy 2|p|²/m is under 0.01 eV. The first transition at that point whose mean Kane energy is 1 eV or more lies 1.68 eV higher.", "Direct absorption that is under 1 per μm, but can still matter in a thick piece, begins at the least direct gap of 2.00 eV.", "Some polarisation reaches 1 per μm at 2.19 eV, and at 2.79 eV all of them do, a spread of 0.61 eV. By axis, it is first reached at 2.19 eV along a, 2.45 eV along b and 2.79 eV along c.", "Up to 9 eV, the mean ε₂, smoothed, has peaks of 10 at 3.8 eV, 7.6 at 5.7 eV, 7.4 at 6.7 eV and 6.6 at 8.3 eV.", "Light of 589 nm lies above the direct gap, so the index there is the real part of a complex one, which we haven't tested and which can change fast with the wavelength. The mean index rises by 0.2185 from 656 to 486 nm, for an Abbe number of 8.1, which doesn't count, since the crystal absorbs at or near those wavelengths.", "Sunlight (AM1.5G) offers 20.5 mA/cm² above the band gap of 1.77 eV, of which a film 500 nm thick on a mirror, with no reflection at its front, absorbs 8.7. With only the radiative loss of a perfect absorber with that gap, a film's efficiency would be 11.5%."]}, "run_times": {"this_property": ["HSE06 single point with band energies (12 atoms, 81 k-points, bands at 1 k-point): 2.3 min on 16 vCPUs (AMD EPYC).", "r²SCAN single point with independent-particle optics, 2 runs (12 atoms, 80 k-points): 14 s (1 k-point for the optics, 38 empty bands) and 6.5 min (69 empty bands) on 4 vCPUs.", "Together these used 63 vCPU-minutes."]}}